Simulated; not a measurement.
{"material": "P6₃/mmc MnBi(10-10) on Pm-3m TiRe(110)", "family": "joints between two conductors", "design": {"substrate": "TiRe", "film": "MnBi", "fit": 1}, "method": "One abrupt interface between two stoichiometric slabs in vacuum, at 0 K, with the film strained to the substrate. Indices are on the axes of each space group's standard setting. Each crystal was relaxed beforehand in r²SCAN+rVV10 in VASP. The learned potential PET-MAD ranked its faces and endings, and with D3 chose the arrangement, and but for magnetic metals and some other magnets set the film's thinning and inner displacements and each slab's far face, which DFT holds as they are. r²SCAN+rVV10 in our DFT code (PAW, 480 eV, dipole correction) relaxed up to 6 Å on each side of the interface, and the same atoms of each slab alone, for up to three pairs of endings. The values are those of the pair with the highest work of separation less the cost of its two cuts, which is the potential's less what the bare slabs gain in DFT.", "check_against_measurements": {"summary": "The works were compared with published values for 30 pairs. The 6 pairs of solid elements, whose values rest on estimated surface energies, were 0.27 J/m² off (root mean square), but the 24 of a metal on a carbide, nitride or boride, mostly measured as liquid drops and then raised by 28% (the median by which the solid metals' calculated surface energies exceed their liquids' measured surface tensions), were 1.3 J/m² too high on average, and their differences hardly beat predicting none (1.15 against 1.26 J/m²). The work functions of 41 faces, nearly all of elements, were 0.31 eV off, and 0.11 eV too low on average. Works between other compounds, and the distance, are unchecked. About a fifth of the library was added after this comparison: most of its magnets, ordered alloys and semimetals, every crystal of over 24 atoms, and those with Pr, Nd or a noble gas.", "properties": {"work of separation": {"bar": "missed, with an error in a change of 1.18 J/m², against a bar of 0.45 and 1.44 for predicting no change", "least_change_taken_as_resolved": "1.45 J/m²"}, "contact potential": {"bar": "missed, with an error in a change of 0.41 eV, against a bar of 0.30 and 0.82 for predicting no change", "least_change_taken_as_resolved": "0.45 eV"}}}, "warnings": ["r²SCAN often makes a magnetic metal's moments too large, as it may MnBi's.", "Nothing tests how far the two crystals would react in time, or whether this interface could be grown. Other faces, endings or oxygen contents can give very different values."], "substrate": {"formula": "TiRe", "space_group": "Pm-3m", "lattice_lengths_A": [3.097, 3.097, 3.097], "face": "(110)", "cells_in_the_ending": 1, "outer_planes_before_relaxing": "TiRe, TiRe at 2.2 Å", "on_the_relaxed_bare_face": "each element's outermost atom lies at a depth of 0.0 Å for Re and 0.0 Å for Ti", "bare_work_function_eV": 4.79}, "film": {"formula": "MnBi", "space_group": "P6_3/mmc", "lattice_lengths_A": [4.28, 4.28, 5.998], "face": "(10-10)", "cells_in_the_ending": 1, "outer_planes_before_relaxing": "Bi, Mn₂ at 1.2 Å, Bi at 2.5 Å", "on_the_relaxed_bare_face": "each element's outermost atom lies at a depth of 0.0 Å for Bi and 1.2 Å for Mn", "note": "The lattice lengths are the unstrained crystal's, and the bare levels the strained film's.", "bare_work_function_eV": 4.42}, "fit": "1 cell of MnBi(10-10) on 2 of TiRe(110), with [1-210] along [1-10], in 27.1 Å² and 40 atoms; the film is strained by +3.3% and +2.3% in the plane and −3.1% along its normal", "values": {"work_of_separation_J_per_m2": 3.06, "shortest_distance_across_A": 2.58, "contact_potential_eV": -0.37}, "standard_errors": {}, "definitions": {"work_of_separation_J_per_m2": "The energy to part the interface into two relaxed slabs, with the film still strained.", "shortest_distance_across_A": "The shortest distance between an atom of the substrate and one of the film.", "contact_potential_eV": "The film's work function less the substrate's, on the bare faces that join."}, "search": ["the learned potential PET-MAD, with D3's dispersion, relaxed 32 placings, and has a work of separation of 3.01 J/m² for this one", "TiRe ends, before relaxing and in one cell of its face, in TiRe, TiRe at 2.2 Å", "MnBi ends, before relaxing and in one cell of its face, in Bi, Mn₂ at 1.2 Å, Bi at 2.5 Å", "the potential has no spin, and was given Ti in place of Mn", "in the search, magnetic MnBi kept its bulk's structure throughout"], "other_endings": [], "bonding": "shortest distance across 2.58 Å (Mn–Re, the film's atom first); contacts within 1.17 times their covalent radii and 0.7 Å of both atoms' shortest: Mn–Re 14.7 per nm² at 2.58–2.78 Å, Bi–Ti 7.4 per nm² at 2.87 Å, Bi–Re 7.4 per nm² at 3.11 Å, Mn–Ti 14.7 per nm² at 3.20 Å", "magnetism": ["bulk MnBi is ferromagnetic, with 4.0 µB on Mn and 3.9 µB for each formula unit, which came lowest from 6 collinear starts in VASP's r²SCAN before it was relaxed, by 113 meV for each magnetic atom; longer and non-collinear orders weren't tried, and the real crystal's may differ", "in our DFT code's spheres, which differ from VASP's, its magnetic atoms nearest the interface have 3.7 µB on Mn, against 4.2 µB on Mn at the bare face; inside the slab they have 4.1 µB on Mn", "with spins started as in the bulk, the joined cell has 31.3 µB, and its parts 32.0"], "moments_of_the_structures_atoms_bohr_magnetons": [0.24, -0.0, 0.0, 0.02, 0.01, 0.04, -0.01, -0.02, 0.03, -0.07, -0.02, -0.29, 0.24, -0.01, 0.0, 0.02, 0.01, 0.04, -0.01, -0.02, 0.03, -0.05, -0.02, -0.17, -0.29, 4.25, 4.25, -0.17, -0.17, 4.12, 4.12, -0.17, -0.16, 4.11, 4.11, -0.21, -0.22, 3.73, 3.73, -0.07], "structure": {"cell_A": [[0.0, 4.38, 0.0], [-6.194, 0.0, 0.0], [0.0, 0.0, 40.32]], "symbols": "Ti Re Ti Re Ti Re Ti Re Ti Re Ti Re Ti Re Ti Re Ti Re Ti Re Ti Re Ti Re Bi Mn Mn Bi Bi Mn Mn Bi Bi Mn Mn Bi Bi Mn Mn Bi", "substrate_atoms": 24, "positions_from_the_learned_potential_A": [[-3.1, 2.19, 7.18], [-1.55, 4.37, 7.26], [-3.09, 4.38, 9.38], [-1.55, 2.19, 9.31], [-3.1, 2.19, 11.52], [-1.55, 4.38, 11.53], [-3.11, 4.38, 13.71], [-1.55, 2.19, 13.71], [-3.1, 2.19, 15.91], [-1.55, 4.38, 15.85], [-2.98, 4.38, 17.94], [-1.55, 2.19, 18.22], [-6.19, 2.19, 7.18], [-4.64, 4.37, 7.26], [-6.19, 4.38, 9.38], [-4.64, 2.19, 9.31], [-0.0, 2.19, 11.52], [-4.64, 4.38, 11.53], [-6.18, 4.38, 13.7], [-4.65, 2.19, 13.72], [-6.19, 2.19, 15.9], [-4.65, 4.38, 15.92], [-0.12, 0.0, 17.93], [-4.65, 2.19, 18.16], [-1.55, 2.19, 33.14], [-3.1, 4.38, 31.94], [-0.0, 4.38, 31.94], [-4.65, 2.19, 30.75], [-1.55, 4.38, 29.55], [-3.1, 2.19, 28.35], [-0.0, 2.19, 28.35], [-4.65, 4.38, 27.15], [-1.55, 2.19, 25.96], [-3.1, 4.38, 24.76], [-0.0, 4.38, 24.76], [-4.65, 2.19, 23.56], [-1.55, 4.38, 22.36], [-3.1, 2.19, 21.17], [-0.0, 2.19, 21.17], [-4.65, 4.38, 19.97]], "relaxed_positions_A": [[-3.1, 2.19, 7.18], [-1.55, 4.37, 7.26], [-3.09, 4.38, 9.38], [-1.55, 2.19, 9.31], [-3.1, 2.19, 11.52], [-1.55, 4.38, 11.53], [-3.1, 4.38, 13.73], [-1.55, 2.19, 13.72], [-3.11, 2.19, 15.93], [-1.55, 4.38, 15.92], [-3.04, 4.39, 18.05], [-1.55, 2.2, 18.17], [-6.19, 2.19, 7.18], [-4.64, 4.37, 7.26], [-6.19, 4.38, 9.38], [-4.64, 2.19, 9.31], [-0.0, 2.19, 11.52], [-4.64, 4.38, 11.53], [-6.19, 4.38, 13.73], [-4.65, 2.19, 13.72], [-6.18, 2.19, 15.93], [-4.65, 4.38, 15.97], [-0.05, 0.01, 18.05], [-4.65, 2.2, 18.23], [-1.55, 2.19, 32.88], [-3.1, 4.38, 31.68], [-0.0, 4.38, 31.68], [-4.65, 2.19, 30.48], [-1.55, 4.38, 29.28], [-3.1, 2.19, 28.09], [-0.0, 2.19, 28.09], [-4.65, 4.38, 26.89], [-1.55, 2.19, 25.69], [-3.1, 4.38, 24.48], [-0.0, 4.38, 24.48], [-4.65, 2.19, 23.28], [-1.55, 4.39, 22.03], [-2.88, 2.2, 20.38], [-0.22, 2.2, 20.38], [-4.65, 4.39, 20.44]], "largest_force_eV_per_A": 0.067}, "run_times": ["structure search with the learned potential PET-MAD and D3 (40 atoms): 77 s on 16 vCPUs (AMD EPYC).", "r²SCAN+rVV10 relaxation of a slab in our DFT code, 3 runs (16 to 40 atoms): 61 to 665 s each on 16 vCPUs (Intel Xeon).", "r²SCAN+rVV10 single point of a slab in our DFT code, 3 runs (16 to 40 atoms): 47 to 291 s each on 16 vCPUs (Intel Xeon)."]}